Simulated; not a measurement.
{"formula": "Er2CdS4", "space_group": "Fd-3m", "property": "relaxed structure and ground state", "method": {"name": "vdW-DF3-opt2", "program": "VASP 6.6.1", "in_general": "The crystal is relaxed with density functional theory in VASP, a plane-wave PAW code, using vdW-DF3-opt2, a nonlocal van der Waals functional, with spin. DFT starts from a learned potential's guess (PET-MAD or PET-OMat) where that lies near the starting structure, and from the starting structure too where the guess goes far. A few collinear magnetic orders are tried wherever a moment survives, and the relaxation keeps the starting symmetry unless such an order lowers it. All this is at 0 K, for perfectly ordered crystals, without zero-point energy, spin–orbit coupling or a Hubbard U. VASP gives the energies, forces and stresses, and our own optimiser moves the atoms and the cell, with the stress corrected for the finite cutoff.", "caveats": ["Holding 4f in the core can leave false steps in formation energy against La and Lu, which keep it in the valence. We haven't measured them in vdW-DF3-opt2. A frozen 4f shell overstates the lanthanides' contraction. In our r²SCAN tests against measured cells, insulators' volumes were typically 2% too large with Pr or Nd and 1 to 2% too small with Dy to Tm, against 0.5% too large with Y, La or Lu.", "Our PAW files hold the 4f electrons of Er in the core, as those of a trivalent ion, so its 4f moments and levels are left out unless a method treats that shell by name."]}, "notes": ["Er is calculated as trivalent, with its 4f electrons held in the core, so their moment and levels are left out.", "Holding 4f in the core can leave false steps in formation energy against La and Lu, which keep it in the valence. We haven't measured them in vdW-DF3-opt2. A frozen 4f shell overstates the lanthanides' contraction. In our r²SCAN tests against measured cells, insulators' volumes were typically 2% too large with Pr or Nd and 1 to 2% too small with Dy to Tm, against 0.5% too large with Y, La or Lu."], "values": {"volume_Å3_per_atom": 24.51, "density_g_per_cm3": 5.57, "formation_energy_eV_per_atom": -1.75, "band_gap_eV": 1.04, "least_direct_gap_eV": 1.04, "magnetic_order_without_4f_moments": "none"}, "structure": {"origin_choice": 2, "cell": {"a": 11.114}, "sites": [["Er", "16c", 0, 0, 0], ["Cd", "8b", 0.375, 0.375, 0.375], ["S", "32e", 0.2426, 0.2426, 0.2426]], "relaxed_in": "vdW-DF3-opt2", "starting_structure": "a measured one from the Crystallography Open Database", "before_relaxation": {"space_group": "Fd-3m", "origin_choice": 2, "cell": {"a": 11.1}, "sites": [["Er", "16c", 0, 0, 0], ["Cd", "8b", 0.375, 0.375, 0.375], ["S", "32e", 0.2409, 0.2409, 0.2409]]}}, "measured": ["Measured at an unlisted temperature: a = 11.100 Å (Tomas et al., Materials Research Bulletin 13, 857, 1978; COD 1525393). The relaxed volume is 0.4% larger. In the measured cell, the relaxed fractional coordinates put every atom within 0.04 Å of its measured place."], "notes_on_the_results": {"notes": ["Relaxed Er₂CdS₄: space group Fd-3m, 14 atoms in the primitive cell, 24.51 Å³ per atom, 5.57 g/cm³", "Neighbours: Er has 6 S at 2.70 Å [ErS₆ octahedron, angles 86 to 94°]. Cd has 4 S at 2.55 Å [CdS₄ tetrahedron]. S has 1 Cd at 2.55 Å and 3 Er at 2.70 Å. The shortest Er–Er distance is 3.93 Å.", "Formation energy: −1.750 eV per atom, from hcp Er (space group P6_3/mmc), hcp Cd (space group P6_3/mmc) and orthorhombic S₈ (space group Fddd).", "Magnetism: no moments survive from a start with parallel spins. Er's 4f moment is left out, since its 4f electrons are held in the core.", "Band gap (vdW-DF3-opt2): 1.04 eV, direct, at Γ."]}, "run_times": {"this_calculation": ["VASP, vdW-DF3-opt2 single point, 2 runs (14 atoms): 56 s (4×4×4 k-mesh) and 77 s (16 k-points, spin-polarised, light settings) on 16 vCPUs.", "The learned potential PET-OMat, finite-difference Hessian to precondition DFT's relaxation (14 atoms): 20 s on 4 vCPUs (AMD EPYC).", "VASP, vdW-DF3-opt2 relaxation (14 atoms, 16 k-points, 3 steps): 95 s on 16 vCPUs (AMD EPYC).", "VASP, vdW-DF3-opt2 single point with band energies (14 atoms, 3×3×3 k-mesh, bands at 22 k-points): 87 s on 16 vCPUs (Intel Xeon).", "Together these used 85 vCPU-minutes."]}}